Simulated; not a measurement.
{"formula": "BaBi2Ga2O7", "space_group": "C2", "property": "elastic stiffness", "method": {"name": "r²SCAN, from the stresses under strains of about 1% with the atoms relaxed, at 0 K", "program": "dft", "known_error": "In our tests of r²SCAN on semiconductors and insulators without moments, the bulk modulus was typically 6% from the measured one (167 crystals), and the shear modulus 4%, mostly too high (57)."}, "notes": ["The constants are the independent ones, in Voigt's notation, with x along a and y in the plane of a and b.", "The first three moduli are a polycrystal's, as Hill's means of Reuss's and Voigt's bounds, and they give the sound speeds and the Debye temperature. The hydrostatic bulk modulus is a single crystal's, in the limit of zero pressure. The minimum conductivity is Cahill's estimate of what vibrations alone would carry in the same solid fully disordered, at high temperature, and isn't the crystal's.", "An elastically stable crystal can still have unstable vibrations.", "The values leave out spin–orbit coupling.", "The remaining notes are on the crystal's structure and ground state.", "With spin–orbit coupling a gap in r²SCAN is usually too narrow, so it needn't be nearer the real one than the gap without."], "values": {"bulk_modulus_GPa": 39.4, "shear_modulus_GPa": 22.3, "young_modulus_GPa": 56.3, "poisson_ratio": 0.26, "elastically_stable": true, "elastic_constants_GPa": {"C11": 105, "C12": 49.7, "C13": 23.8, "C22": 76.3, "C23": 11.2, "C33": 49.2, "C44": 20.1, "C55": 20.0, "C66": 27.9, "C15": 8.9, "C25": 1.1, "C35": 5.0, "C46": 0.2}, "density_g_per_cm3": 6.25, "hydrostatic_bulk_modulus_GPa": 34.4, "bulk_modulus_bounds_GPa": [34.4, 44.4], "shear_modulus_bounds_GPa": [21.3, 23.3], "universal_anisotropy_index": 0.76, "bulk_over_shear_modulus": 1.77, "young_moduli_along_x_y_z_GPa": [64.4, 52.2, 43.3], "linear_compressibilities_along_x_y_z_per_TPa": [1.34, 9.67, 18.1], "longitudinal_sound_speed_km_per_s": 3.33, "transverse_sound_speed_km_per_s": 1.89, "mean_sound_speed_km_per_s": 2.1, "debye_temperature_K": 239, "minimum_lattice_thermal_conductivity_W_per_m_K": 0.58}, "structure": {"cell": {"a": 9.858, "b": 5.453, "c": 8.574, "beta": 111.51}, "sites": [["Ba", "2a", 0, 0, 0], ["Bi", "4c", 0.2115, 0.9691, 0.6447], ["Ga", "4c", 0.0586, 0.5046, 0.719], ["O", "2b", 0, 0.6159, 0.5], ["O", "4c", 0.0827, 0.1714, 0.7436], ["O", "4c", 0.0816, 0.5966, 0.198], ["O", "4c", 0.2275, 0.6848, 0.8127]], "relaxed_in": "r²SCAN", "starting_structure": "a calculated one from the Alexandria database"}, "ground_state": {"method": "r²SCAN", "program": "dft", "energy_above_hull_meV_per_atom": 41, "magnetic_order": "none"}, "notes_on_the_results": {"notes": ["The remaining notes are on the crystal's structure and ground state.", "Without spin–orbit coupling, a wide gap in r²SCAN of an oxide of Bi is typically within about 10% of the measured edge of absorption."]}, "run_times": {"this_property": ["r²SCAN relaxation in a fixed cell for the elastic constants, 9 runs (12 atoms, 98 k-points): from 10 s (2 steps) to 32 s (6 steps) on 16 vCPUs (AMD EPYC), summing to 3.5 min."]}}